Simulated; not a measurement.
{"formula": "Cr4OF11", "space_group": "P1", "property": "magnetic ground state among collinear orders", "method": {"name": "r²SCAN+U (U = 1 eV on Cr)", "program": "dft", "known_error": "On oxides and halides with a U in our tests, it told rightly whether a magnet has a net moment or is an antiferromagnet in 158 of 184, missed measured ordered moments by 0.3 μB on average, and gave an order to 10 of 11 that really have none. Its competing phases and elements may have used one too. Put on one zero, their energies agreed within 0.13 meV per atom in nine of ten, but about one magnetic run in fifty ended in another state."}, "notes": ["The moments are spins alone, and a site's is that within a sphere whose radius is about 0.4 of its atom's shortest bond.", "A label such as Cr1 counts that element's sites, in the structure's order.", "In our tests on five chlorides and bromides, the gap in r²SCAN with a U was up to 1.5 eV too narrow. We have tested no fluoride, whose gap may be several eV too narrow."], "caution": "Some of these results are doubtful; see the notes after them.", "structure": {"cell": {"a": 4.885, "b": 5.218, "c": 8.517, "alpha": 73.73, "beta": 89.5, "gamma": 62.49}, "sites": [["Cr", "1a", 0, 0, 0], ["Cr", "1a", 0.2333, 0.4691, 0.7656], ["Cr", "1a", 0.487, 0.9806, 0.5075], ["Cr", "1a", 0.7405, 0.4873, 0.2545], ["O", "1a", 0.1828, 0.2342, 0.9477], ["F", "1a", 0.1807, 0.233, 0.3164], ["F", "1a", 0.2448, 0.7353, 0.8795], ["F", "1a", 0.2282, 0.2319, 0.633], ["F", "1a", 0.297, 0.7278, 0.5702], ["F", "1a", 0.2993, 0.7362, 0.1935], ["F", "1a", 0.6782, 0.2349, 0.4465], ["F", "1a", 0.6791, 0.2365, 0.8133], ["F", "1a", 0.7454, 0.7346, 0.3816], ["F", "1a", 0.7362, 0.2358, 0.1288], ["F", "1a", 0.7976, 0.7318, 0.6991], ["F", "1a", 0.8038, 0.7405, 0.0645]], "relaxed_in": "r²SCAN+U (U = 1 eV on Cr)", "starting_structure": "a calculated one from the Alexandria database"}, "values": {"magnetic_order": "ferromagnetic", "kind_of_order_is_decided_in_this_method": false, "net_moment_μB_per_formula_unit": 11.0, "magnetisation_T": 0.7, "site_moments_μB": {"Cr1": 2.12, "Cr2": 2.11, "Cr3": 2.41, "Cr4": 2.41, "O": -0.38}, "list_of_orders": [{"order": "spins opposed in none of the Cr1–Cr2 pairs at 3.33 Å, none of the Cr1–Cr4 pairs at 3.59 Å, all of the Cr1–Cr2 pairs at 3.60 Å and 2/3 of the Cr3–Cr4 pairs at 3.60 Å", "energy_meV_per_magnetic_atom": -2.9}, {"order": "spins opposed in none of the Cr1–Cr2 pairs at 3.33 Å, none of the Cr1–Cr4 pairs at 3.59 Å, none of the Cr1–Cr2 pairs at 3.60 Å and all of the Cr3–Cr4 pairs at 3.60 Å", "energy_meV_per_magnetic_atom": -2.7}, {"order": "spins opposed in none of the Cr1–Cr2 pairs at 3.33 Å, none of the Cr1–Cr4 pairs at 3.59 Å, all of the Cr1–Cr2 pairs at 3.60 Å and 1/3 of the Cr3–Cr4 pairs at 3.60 Å", "energy_meV_per_magnetic_atom": -2.3}, {"order": "parallel spins", "energy_meV_per_magnetic_atom": 0}, {"order": "spins opposed in all of the Cr1–Cr2 pairs at 3.33 Å, all of the Cr1–Cr4 pairs at 3.59 Å, all of the Cr1–Cr2 pairs at 3.60 Å and all of the Cr3–Cr4 pairs at 3.60 Å", "energy_meV_per_magnetic_atom": 164}]}, "ground_state": {"method": "r²SCAN+U", "program": "dft", "energy_above_hull_meV_per_atom": 28}, "notes_on_the_results": {"notes": ["By their coarse meshes of k-points, the list's energies can be several meV off.", "The magnetic order is undecided, since the lowest states are too close to rank with confidence. One of them has opposed spins and no net moment, and the values are for another. The pairs that F bridges at over 140° are Cr–F–Cr at 3.62 Å (141 to 143°).", "This is the lowest state found from 39 collinear starts. The list's distances and energies, per Cr, are from rougher runs with fewer k-points, on the structure relaxed from parallel spins. The differences below zero are too small for those runs to tell, and weren't followed up. The list leaves out further states, from −2.2 up.", "The electrons with a U may settle in several states, and this is the lowest that a search found in this cell."]}}